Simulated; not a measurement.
{"material": "amorphous Hf₀.₉Dy₀.₁O₁.₉₅ on InP", "family": "amorphous insulators on silicon, germanium and other cubic channels", "design": {"channel": "InP", "host": "Hf", "guest": "Dy", "share": 0.1, "nitrogen": 0}, "what": "one cell of amorphous Hf₀.₉Dy₀.₁O₁.₉₅", "formula": "Dy4Hf31O68", "method": "Quenched from the melt with the learned potential PET-MAD, which also gave the vibrations, and relaxed with its cell in r²SCAN (our DFT code). The gap with vibrations is from one snapshot, so its difference from the gap at rest is noisy. A gap is at Γ. It passes over one filled level for every 20 anions, and up to as many empty ones that are spread over fewer than ten atoms. The optical permittivity is from r²SCAN in VASP.", "check_against_measurements": {"summary": "This method failed its check, against internal photoemission from one group on 12 channels and photoemission from seven groups on silicon. Between channels, a change in the insulator's conduction edge over the channel's valence edge was 0.68 eV off (root mean square), where 0.5 was allowed and predicting no change gives 0.70. A change of insulator was 0.69 eV off for electrons, against 0.64, and 0.87 for holes, against 0.92. Without silica, both were about twice as far off as predicting no change. Against internal photoemission, the conduction edges of insulators other than silica lay 0.5 eV too low on silicon, on average, and 0.5 eV too high on germanium. Barriers for holes were 0.7 eV too high on average, and Al₂O₃'s and HfO₂'s on silicon 0.9 to 2.3 eV too high. Nine of the alloy channels weren't compared, SiGe among them. The channel's gap, which the barrier for electrons subtracts, is unchecked, as are the density, the permittivity and the bonds.", "properties": {}}, "known_limit": "Where our DFT code holds a lanthanide's 4f shell in the core, it uses pslibrary's PAW files with an added f projector. That projector was set by agreement with VASP, so a repeat in VASP isn't wholly independent.", "caveats": ["The learned potential treated Dy as Y. DFT has Dy with its 4f shell in the core, so the edges leave out any 4f levels.", "By our own rule, a cell is partly crystallised if its cations' strongest Bragg peak is over half a perfect crystal's. Glassy ones have 0.15 to 0.4 of it, and some lie between.", "The hybrid's gaps of these glasses can miss those of real films by about 2 eV either way. Silica's is 9.9 eV against a measured 8.9 (Afanas'ev and Stesmans, 2000)."], "quench_ps": 13.8, "partly_crystallised": false, "density_g_cm3": 8.606, "optical_permittivity_zz": 3.98, "gap_ev": {"r2scan": 4.161, "hse06": 5.205, "dielectric_dependent_pbe0": 5.972, "dielectric_dependent_pbe0_with_vibrations": 5.653}, "cations": {"Dy": {"anions_around": 7.25, "median_bond_angstrom": 2.352}, "Hf": {"anions_around": 6.161, "median_bond_angstrom": 2.093}}, "largest_force_left_ev_angstrom": 0.046, "structure_from_learned_potential": {"lattice_angstrom": [[11.178, 0.0, 0.0], [0.0, 11.178, 0.0], [0.0, 0.0, 11.178]], "sites_fractional": [["Dy", 0.6945, 0.1965, 0.5304], ["Hf", 0.3833, 0.5843, 0.4897], ["O", 0.4197, 0.9209, 0.2984], ["O", 0.0334, 0.5506, 0.8947], ["O", 0.6332, 0.2694, 0.3559], ["O", 0.7918, 0.5872, 0.8248], ["O", 0.7216, 0.1501, 0.7489], ["Hf", 0.3086, 0.8572, 0.1456], ["O", 0.53, 0.4928, 0.418], ["O", 0.5297, 0.6011, 0.9234], ["Dy", 0.7488, 0.3589, 0.2353], ["O", 0.1003, 0.2258, 0.4013], ["Hf", 0.1817, 0.5045, 0.2608], ["O", 0.773, 0.371, 0.8658], ["Hf", 0.1056, 0.854, 0.6975], ["Hf", 0.9676, 0.1637, 0.0507], ["Hf", 0.3169, 0.8593, 0.4399], ["O", 0.7456, 0.3712, 0.6139], ["O", 0.8726, 0.2157, 0.2028], ["O", 0.1633, 0.348, 0.1956], ["Hf", 0.4993, 0.4326, 0.9771], ["O", 0.2479, 0.6172, 0.8197], ["Hf", 0.134, 0.1845, 0.8054], ["O", 0.8839, 0.1059, 0.5328], ["O", 0.2647, 0.8766, 0.7721], ["Hf", 0.6171, 0.9723, 0.754], ["O", 0.0257, 0.7848, 0.848], ["O", 0.4057, 0.2357, 0.2451], ["O", 0.1997, 0.9142, 0.292], ["O", 0.3104, 0.7866, 0.9703], ["O", 0.3081, 0.0217, 0.495], ["Dy", 0.4108, 0.7177, 0.7675], ["O", 0.3043, 0.1217, 0.8044], ["Hf", 0.578, 0.7476, 0.0251], ["O", 0.8587, 0.308, 0.4141], ["Hf", 0.6478, 0.6201, 0.479], ["Hf", 0.67, 0.2177, 0.9097], ["O", 0.1429, 0.1967, 0.9904], ["O", 0.9047, 0.8691, 0.6387], ["O", 0.7012, 0.9977, 0.5965], ["O", 0.071, 0.028, 0.7107], ["Hf", 0.8777, 0.4844, 0.9568], ["Hf", 0.3612, 0.1371, 0.617], ["O", 0.9557, 0.1617, 0.847], ["O", 0.9721, 0.3498, 0.0225], ["O", 0.3288, 0.0083, 0.0611], ["Hf", 0.4636, 0.3147, 0.3851], ["O", 0.1415, 0.8462, 0.5155], ["O", 0.3096, 0.4476, 0.3749], ["O", 0.0253, 0.4068, 0.6137], ["O", 0.6256, 0.3425, 0.0641], ["O", 0.6602, 0.793, 0.7081], ["Hf", 0.1612, 0.3816, 0.0127], ["O", 0.1656, 0.5623, 0.0903], ["Hf", 0.8172, 0.7624, 0.7748], ["Hf", 0.8262, 0.6676, 0.2435], ["O", 0.6743, 0.9794, 0.3639], ["O", 0.0636, 0.5007, 0.4005], ["O", 0.8634, 0.8247, 0.1621], ["Hf", 0.1775, 0.3487, 0.5055], ["O", 0.2573, 0.4968, 0.5969], ["O", 0.7486, 0.7677, 0.9541], ["Hf", 0.6756, 0.4792, 0.7359], ["O", 0.6586, 0.6894, 0.1895], ["O", 0.1317, 0.7983, 0.1099], ["O", 0.2511, 0.6705, 0.3733], ["O", 0.3381, 0.3948, 0.0121], ["O", 0.9863, 0.7284, 0.3273], ["Hf", 0.8861, 0.0561, 0.7128], ["Hf", 0.3742, 0.9806, 0.8905], ["Hf", 0.0902, 0.686, 0.4602], ["O", 0.452, 0.7502, 0.1543], ["O", 0.4585, 0.9946, 0.6861], ["O", 0.78, 0.1202, 0.0104], ["O", 0.1991, 0.2342, 0.6409], ["O", 0.8395, 0.5303, 0.1264], ["O", 0.343, 0.736, 0.5832], ["O", 0.5496, 0.3644, 0.8241], ["O", 0.7794, 0.5293, 0.3701], ["O", 0.3155, 0.2404, 0.459], ["O", 0.7825, 0.5921, 0.5984], ["Hf", 0.0258, 0.9083, 0.2095], ["Hf", 0.7919, 0.9316, 0.0269], ["Dy", 0.2535, 0.134, 0.2899], ["Hf", 0.1491, 0.7006, 0.9575], ["O", 0.5037, 0.73, 0.4218], ["O", 0.801, 0.9438, 0.8357], ["O", 0.1562, 0.3649, 0.8273], ["O", 0.0648, 0.0942, 0.2093], ["O", 0.6313, 0.9098, 0.1117], ["O", 0.0506, 0.6575, 0.6337], ["Hf", 0.1271, 0.5172, 0.7319], ["Hf", 0.9499, 0.1558, 0.3557], ["O", 0.515, 0.855, 0.8805], ["O", 0.5368, 0.5753, 0.6357], ["Hf", 0.8027, 0.9199, 0.4709], ["O", 0.5443, 0.0857, 0.8946], ["Hf", 0.8794, 0.4494, 0.5165], ["Hf", 0.584, 0.8454, 0.2838], ["O", 0.9667, 0.9801, 0.0454], ["O", 0.5062, 0.2295, 0.5611], ["O", 0.9314, 0.9715, 0.3559], ["O", 0.7415, 0.7603, 0.3994]]}, "structure_after_r2scan": {"lattice_angstrom": [[11.256, -0.273, -0.228], [-0.273, 11.309, 0.184], [-0.228, 0.184, 11.036]], "sites_fractional": [["Dy", 0.6929, 0.1824, 0.518], ["Hf", 0.3953, 0.5937, 0.4854], ["O", 0.4246, 0.9104, 0.3159], ["O", 0.0199, 0.5573, 0.8828], ["O", 0.629, 0.2705, 0.3489], ["O", 0.77, 0.5829, 0.8321], ["O", 0.7188, 0.1432, 0.7441], ["Hf", 0.3088, 0.8631, 0.1551], ["O", 0.5326, 0.4946, 0.3957], ["O", 0.5125, 0.6014, 0.9328], ["Dy", 0.7528, 0.3546, 0.231], ["O", 0.096, 0.2318, 0.4127], ["Hf", 0.1834, 0.5136, 0.2622], ["O", 0.7804, 0.3614, 0.8507], ["Hf", 0.0934, 0.8562, 0.6967], ["Hf", 0.9655, 0.1678, 0.051], ["Hf", 0.3113, 0.8783, 0.4524], ["O", 0.7431, 0.3574, 0.6015], ["O", 0.8695, 0.2132, 0.2003], ["O", 0.17, 0.3529, 0.2065], ["Hf", 0.5051, 0.4278, 0.9698], ["O", 0.2413, 0.6201, 0.8313], ["Hf", 0.138, 0.1858, 0.8104], ["O", 0.8829, 0.1, 0.5322], ["O", 0.2606, 0.8697, 0.7636], ["Hf", 0.6107, 0.9678, 0.7478], ["O", 0.0215, 0.7881, 0.8529], ["O", 0.3974, 0.2449, 0.2482], ["O", 0.2039, 0.9305, 0.2919], ["O", 0.3024, 0.7989, 0.9755], ["O", 0.2925, 0.0428, 0.4899], ["Dy", 0.3985, 0.7206, 0.7715], ["O", 0.3015, 0.1137, 0.8062], ["Hf", 0.574, 0.7439, 0.0303], ["O", 0.8577, 0.2994, 0.4111], ["Hf", 0.6582, 0.6085, 0.4651], ["Hf", 0.6693, 0.213, 0.9007], ["O", 0.1449, 0.1969, 0.9982], ["O", 0.8982, 0.8655, 0.6451], ["O", 0.7034, 0.9881, 0.5968], ["O", 0.0676, 0.0287, 0.7157], ["Hf", 0.8771, 0.4783, 0.9526], ["Hf", 0.3598, 0.1456, 0.6198], ["O", 0.959, 0.1638, 0.8441], ["O", 0.9784, 0.3513, 0.0237], ["O", 0.3393, 0.0089, 0.0632], ["Hf", 0.4672, 0.3214, 0.3862], ["O", 0.1415, 0.8435, 0.5167], ["O", 0.311, 0.46, 0.379], ["O", 0.0263, 0.4059, 0.6133], ["O", 0.6376, 0.3415, 0.0537], ["O", 0.6489, 0.7876, 0.7139], ["Hf", 0.1721, 0.3765, 0.0207], ["O", 0.1691, 0.5589, 0.0839], ["Hf", 0.8034, 0.7594, 0.7851], ["Hf", 0.8294, 0.666, 0.2371], ["O", 0.68, 0.9793, 0.3641], ["O", 0.0662, 0.4993, 0.397], ["O", 0.8644, 0.8276, 0.1652], ["Hf", 0.1799, 0.3601, 0.5103], ["O", 0.2509, 0.5178, 0.5965], ["O", 0.7429, 0.766, 0.9612], ["Hf", 0.679, 0.4659, 0.7212], ["O", 0.6566, 0.6822, 0.1933], ["O", 0.1288, 0.7984, 0.1171], ["O", 0.2534, 0.6803, 0.3693], ["O", 0.3467, 0.3848, 0.0092], ["O", 0.9907, 0.7233, 0.3284], ["Hf", 0.8836, 0.0546, 0.7159], ["Hf", 0.3738, 0.975, 0.8935], ["Hf", 0.0985, 0.679, 0.4626], ["O", 0.4523, 0.7615, 0.1572], ["O", 0.4536, 0.9956, 0.6733], ["O", 0.7812, 0.1186, 0.0036], ["O", 0.2075, 0.2475, 0.6512], ["O", 0.8454, 0.5339, 0.12], ["O", 0.3624, 0.7453, 0.5762], ["O", 0.5492, 0.3612, 0.8169], ["O", 0.7869, 0.5237, 0.3633], ["O", 0.3161, 0.2604, 0.4684], ["O", 0.7875, 0.5758, 0.5971], ["Hf", 0.0286, 0.9119, 0.2129], ["Hf", 0.7909, 0.9323, 0.0277], ["Dy", 0.2414, 0.1503, 0.3026], ["Hf", 0.1448, 0.7044, 0.9619], ["O", 0.5235, 0.7182, 0.4192], ["O", 0.7961, 0.9411, 0.8368], ["O", 0.1512, 0.3681, 0.8338], ["O", 0.0598, 0.1015, 0.2148], ["O", 0.6368, 0.9065, 0.1133], ["O", 0.0494, 0.6605, 0.6354], ["Hf", 0.1218, 0.52, 0.7358], ["Hf", 0.949, 0.1537, 0.3573], ["O", 0.5094, 0.8525, 0.8807], ["O", 0.5431, 0.5573, 0.6179], ["Hf", 0.8076, 0.9158, 0.4736], ["O", 0.5428, 0.0796, 0.8876], ["Hf", 0.8785, 0.4389, 0.5129], ["Hf", 0.5856, 0.8421, 0.2873], ["O", 0.9669, 0.9851, 0.0472], ["O", 0.5116, 0.2244, 0.5581], ["O", 0.9384, 0.9681, 0.3612], ["O", 0.7524, 0.7583, 0.3973]]}, "run_times": ["r²SCAN and HSE06 on the channel's crystal in our DFT code (8 atoms): 28 s on 16 vCPUs (AMD EPYC).", "melt, quench and vibrations of the glass with PET-MAD, 6 runs (103 atoms): 875 to 1,876 s each on 4 vCPUs (AMD EPYC, Intel Xeon).", "r²SCAN relaxation of the glass in our DFT code, 6 runs (103 atoms): 170 to 494 s each on 16 vCPUs (AMD EPYC, Intel Xeon).", "levels of the glass in our DFT code, once with HSE06 and twice with dielectric-dependent PBE0, 6 runs (103 atoms): 437 to 1,045 s each on 16 vCPUs (AMD EPYC, Intel Xeon).", "melt and quench of the insulator on the channel with PET-MAD, 10 runs (230 atoms): 930 to 1,713 s each on 16 vCPUs (AMD EPYC, Intel Xeon).", "r²SCAN relaxation of the stack in our DFT code, 10 runs (230 atoms): 252 to 685 s each on 16 vCPUs (AMD EPYC, Intel Xeon)."]}